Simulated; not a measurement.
{"formula": "In2MoO6", "space_group": "P4_2/mnm", "property": "point defect", "of": {"defect": "In vacancy"}, "method": {"name": "HSE06 supercell at one k-point, with the atoms held where r²SCAN left them after a search in PBEsol, and corrected for its size", "program": "VASP 6.6.1, with our DFT code for the band gap and the permittivities, and pydefect 0.10.1 for the correction"}, "notes": ["Charges from +3 to −3 were calculated, in a supercell of 72 atoms whose images lie 9.6 Å apart. There, at one mean-value k-point, away from Γ, VASP relaxed 52 defect structures with PBEsol, and then, with r²SCAN, the best at each charge that the defect held. A relaxation stops, often at its first step in the second functional, once it is predicted to gain under 4 meV more in the first or 8 meV in the second, and that gain is counted. One that runs out of steps may have up to 50 meV left. The size correction (after Kumagai and Oba) uses a static permittivity of 38 to 40 by axis.", "VASP then ran HSE06 on six of the defect's structures and on the perfect cell, with the atoms held. Those are the states that were stable in r²SCAN or might become so, and the hybrid hasn't tested any other charge. The valence-band top is the perfect cell's highest level, moved by r²SCAN's step from its k-point to the true top, and the gap of 2.3 eV is HSE06's by our DFT code.", "At a charge of −1 or above, the vacancy's holes can bond the anions around it in many ways. So further starting structures brought those anions together, or moved one towards the empty site. The most promising new structures, if any, were also relaxed in r²SCAN, and count where it finds them clearly lower. A still lower one isn't ruled out.", "Only the nearest neighbours are listed, so longer bonds may be left out.", "The remaining notes are on the crystal's structure and ground state.", "The gap in r²SCAN is typically 20 to 30% too narrow, by our tests."], "caution": "Some of these results are doubtful; see the notes after them.", "values": {"host_band_gap_eV": 2.32, "stable_charges": null, "transition_levels": [{"charges": "+2/0", "above_valence_band_eV": null, "below_conduction_band_eV": null}, {"charges": "0/-3", "above_valence_band_eV": null, "below_conduction_band_eV": null}]}, "structure": {"cell": {"a": 4.815, "c": 9.549}, "sites": [["In", "4e", 0, 0, 0.3354], ["Mo", "2a", 0, 0, 0], ["O", "4f", 0.2827, 0.2827, 0], ["O", "8j", 0.3118, 0.3118, 0.3505]], "relaxed_in": "r²SCAN", "starting_structure": "a calculated one from the Alexandria database"}, "ground_state": {"method": "r²SCAN", "program": "our DFT code", "energy_above_hull_meV_per_atom": 79, "magnetic_order": "none"}, "notes_on_the_results": {"notes": ["The study in r²SCAN has these doubts. The closed shell at a charge of +1 came out unstable beside a stable open one, from whose structure it wasn't started. So a lower form or spin of it may have been missed, and its energy and levels aren't settled. The closed shell at a charge of −1 came out unstable beside a stable open one, from whose structure it wasn't started. So a lower form or spin of it may have been missed, and its energy and levels aren't settled. That charge may be the lowest in mid-gap, so the energy there isn't settled. With the Fermi level at the valence-band top, Mo on In's site and a distant vacancy of Mo together cost 3.4 eV less, so there this vacancy may turn into such a pair. The hybrid ran only on its structures, so a level beside a charge of +1 and −1 isn't settled here either.", "As the Fermi level rises through the gap, the defect's charge seems to go from +2 to 0, then −3. (+2/0) isn't settled, and came out 1.15 eV above the valence-band top and 1.17 eV below the conduction-band bottom. It takes more than one electron at once (negative U), and there the charge +1 lies 0.18 eV higher. (0/−3) isn't settled, and came out 1.36 eV above the valence-band top and 0.96 eV below the conduction-band bottom. It takes more than one electron at once (negative U), and there the charge −1 lies 0.47 eV higher and −2 lies 0.53 eV higher.", "Counting from the valence-band top, the study from r²SCAN's energies, in the same gap, has (+2/0) at 1.09 eV; (0/−3) at 1.25 eV. Not all of that study's levels are settled.", "At a charge of −3, its 6 nearest O (at first 2.13 to 2.19 Å away) move about 0.1 Å outwards. At a charge of 0, with one unpaired electron and 89% of the atoms' spin on two O, its 6 nearest O (at first 2.13 to 2.19 Å away) move by up to 0.2 Å outwards and 0.5 Å inwards, and two O have formed a bond of 1.33 Å. At a charge of +2, with one unpaired electron and 75% of the atoms' spin on two O, one O atom nearby moves 2.3 Å, into the empty site, and then has 2 O at 1.36 Å.", "At a charge of 0, HSE06 leaves a force of 1.8 eV/Å, net of any in the perfect cell, on an atom, so that state might gain up to some tenths of an eV by relaxing."], "on_the_method": {"known_error": "This sort of defect wasn't checked systematically, but donors' levels deeper than 0.1 eV were 0.3 eV from measured ones on average, and anion vacancies' 0.5 eV."}}, "run_times": {"this_property": ["Our DFT code, r²SCAN single point (18 atoms, 75 k-points): 8 s on 4 vCPUs (Intel Xeon 6975P-C).", "Our DFT code, HSE06 single point (18 atoms, 64 k-points): 39 s on 16 vCPUs (AMD EPYC).", "Our DFT code, r²SCAN single point with band energies (18 atoms, 108 k-points, bands at 4 k-points): 12 s on 4 vCPUs (AMD EPYC).", "Our DFT code, r²SCAN DFPT Γ-point phonons, permittivity and Born charges with their ground state (18 atoms, 100 k-points, further k-points of its own for the field's response): 76 s on 16 vCPUs (AMD EPYC).", "pydefect, finite-size charge corrections, 70 runs: 2 to 3 s each on 4 vCPUs, summing to 2.8 min.", "Its runs, timed or not, include those on the perfect crystal, and the semilocal search for the defect's structures."]}}